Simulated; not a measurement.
{"title": "A matched pair for the selective deposition of Mo: MoCl₅, with BuSH as the inhibitor, on Mo(110) and on GaN", "precursor": "MoCl₅ [molybdenum pentachloride]", "inhibitor": "BuSH [butanethiol]", "co-reactant": "H₂ [hydrogen]", "series": ["Selective deposition: MoCl₅ [molybdenum pentachloride], after BuSH [butanethiol], on two surfaces. The first is bare Mo(110), and the second is each member in turn"], "method": "Plane-wave PAW DFT, on periodic slabs. Learned potentials quenched any glass and proposed the poses and paths, and r²SCAN+rVV10 refined the lowest, so it gives the structures, bond lengths and charges. The other functionals' energies are single points on those structures, with hybrids only where the slab has a gap. A lower pose or path may exist, and only a few sorts of first reaction were searched. On a layer those were up to three sorts at what is left of the surface, and one attack on the inhibitor.", "known_errors": "Such calculations failed our test of whether they predict a measured selectivity. A kinetic rule, which we fixed beforehand, turned their energies into a call of growth on one surface, on the other, or with no selectivity. It was right for 22 of 50 published cases (44%), where always saying “no selectivity” is right for 25. Of the 25 selective cases it got 6 and had 3 backwards, and it called 9 of the other 25 selective. Where all the functionals agreed it was right for 19 of 38. On 24 further cases it got 11, as does that same guess. This tests the slabs, the energies and that rule together, and says nothing of any one energy's accuracy. The simpler comparisons of rates that are given here weren't tested themselves, and neither they nor the methods' agreement should be read as a forecast of whether or where a film grows. Each surface is one small, ideal patch, which is taken to stay as it is. A rate is that of the most reactive site that was found, however scarce, so a face with few such sites can seem as reactive as one with many. Steps, grain boundaries, dirt, later reactions, the precursor's decomposition in the gas and the growth of nuclei are left out, so a ratio of first steps' rates isn't a film's selectivity. This method's transition states missed our check against measurements: r²SCAN+rVV10 put 18 of 19, mostly of small molecules on silicon and metals, lower against the gas than experiments do, and was off by 0.38 eV on average (76% of their mean size, or 3.7 decades in a rate at 250 °C), and rev-vdW-DF2 by 0.30 eV (59%). A second check judged r²SCAN+rVV10's mean errors by pass marks that we fixed beforehand. Its measurements are mostly of small molecules, and its desorptions mostly of weakly bound ones, near 200 K. The 55 free-energy barriers to desorption from metals were 22% off, mostly too high, which passes, but is no better than guessing one value for all (rev-vdW-DF2 was 30% off, mostly too low, and misses). Without Au and Ag r²SCAN+rVV10's error is 32%, which would miss. The 31 on bare oxides and graphite were 18% off, which passes (rev-vdW-DF2 was 29% off, and misses). The 20 prefactors of desorption were 1.5 decades off, mostly too high, which only just passes, but is no better than guessing one value for all. The 16 free-energy barriers to a first reaction on metals were 26% off, mostly too low, which misses (rev-vdW-DF2 was 26% off, mostly too low, and misses). The 14 free-energy barriers to a layer's decomposition on metals were 51% off, mostly too high, which misses, and is no better than guessing one value for all (rev-vdW-DF2 was 50% off, and misses). The worst was four times too high, in a perfect layer that left its fragments no free site, and 3 more layers gave no value. The 10 chances that a precursor reacts at a collision were 4.2 decades off, too high in 8, which misses, and is no better than guessing one value for all (rev-vdW-DF2 was 4.0 decades off, too high in 8, and misses). About half of those references are our estimates from the dose that saturates a face, whereas the calculation is for its best site. The 12 chances that H₂ or CH₄ reacts at a collision with a metal were 1.6 decades off, too high in 12, which passes (rev-vdW-DF2 was 1.0 decades off, too high in 10, and passes). The 43 full layers' densities were 27% off, which misses. On metals the outcome was right for 42 of 43 molecules that react on heating, and 18 of 27 that leave whole, which misses. Another 5 of its slowest cases hadn't ended. No rate was checked for a precursor of Mo, Ru or Hf, on a native oxide, or for any precursor on a layer. The GaN slab isn't in its lowest form. The values here count from the slab as it was prepared, unless they say otherwise.", "definitions": "Energies are electronic ones, in eV, with no zero-point term. A binding energy, a top and a reaction energy count from the surface and the molecule apart, and are negative where they lie lower. A reaction's top is its highest saddle, or what stands in for one, and its products may lie higher still. Its barrier is that top above the whole molecule's bound state, as it's given. No barrier was searched between that state and the gas or a path's start, so the desorption barrier is taken as the binding's size. A reaction's values are those of the site where its path was followed, and its product may lie lower at another. A table of the fastest reaction's rates takes each method's own fastest at each temperature. But on a layer each reaction's way in from the gas was followed too, and gives the top where it's the harder step. A layer's loss counts from the intact layer, with any co-reactant apart. It's that of one of the better-held molecules, so a weaker one may go sooner, and the last ones later. A method that has no value for it is given r²SCAN+rVV10's in the fates. Those and the uptakes are a freshly dosed layer's, before any co-reactant. A star marks what is bound to the surface, and ·H a molecule or ligand that has taken up a hydrogen.", "rates": {"about": "Rates are by transition-state theory, from each named method's energies on r²SCAN+rVV10's structures, with a value for each temperature. The spread is the range of the methods' logarithms. rev-vdW-DF2 and optB88-vdW are close kin, so their agreement shows little. Gases are ideal, with their translation, rigid rotation, symmetry number and spin. Calculated vibrations are r²SCAN+rVV10's harmonic ones, of the whole molecule and of the surface's light atoms that it engages. A small imaginary one counts as real, and any under 50 cm⁻¹ is raised to that. Vibrations from the clean face are r²SCAN+rVV10's harmonic ones for the same sort of state without the inhibitor, so they leave out any entropy that crowding takes. Estimated vibrations come from a rule of ours, which turns a gas's rigid motions into soft vibrations and is fitted to calculated ones, so their prefactors are only typical ones. On 919 calculated states, most of them outside that fit, it misses the free energy's thermal part by 12% on average (about 13-fold in a rate at 280 °C), and by far more with bulky ligands, so it's shifted to match a like calculated state where there is one. Every site is taken to cover 0.2 nm², to match the calculated one, to ignore its neighbours and to trap each molecule that strikes it while it's empty. Desorption follows from that by detailed balance. “At once” marks a constant over kT/h, about 10¹³ s⁻¹, where this theory fails and no spread is given. A reaction's rate is how fast an unreacted site is converted for good, if that were its only reaction. A product can fall back until its by-product leaves, or until a further step uses it up, which is assumed to take a second. Only the time that a site spends unreacted is counted, unless a reaction's note says otherwise, so a rate can exceed that step's. A reaction with no barrier, whose product lies below the bound molecule, is taken straight from the gas, with no wait as that molecule, so its rate is an upper limit. A layer's group that leaves as a molecule counts as lost only once it's in the gas. An H atom that splits off an arriving molecule on a metal is assumed not to return. The rate includes the wait for a molecule, so it can't exceed the collisions, and methods that all reach that limit may still differ on the barrier. Tunnelling, other conformers and a weakly bound molecule's free gliding are left out, so the spread isn't the whole error. These are single steps on an ideal face, and not rates of growth.", "celsius": [250, 400, 550], "pressures_Pa": {"precursor": 10, "inhibitor": 100, "co-reactant": 100}}, "surfaces": {"Mo(110)": {"is": "bare Mo(110)", "work_function_eV": {"r²SCAN+rVV10": 4.74}}, "GaN": {"is": "GaN(0001), with OH on three in four of the top Ga atoms and H₂O on the rest", "note": "The slab is undoped, so the field of the crystal's spontaneous polarisation isn't screened by carriers.", "slab's_band_edges_from_the_vacuum_eV": {"r²SCAN+rVV10": {"highest_filled": -6.6, "lowest_empty": -3.56}, "HSE06-D3(BJ)": {"highest_filled": -7.2, "lowest_empty": -3.44}}}}, "precursor_on_the_clean_surfaces": {"Mo(110)": {"cell": "1.12 nm², 64 atoms before the gas, 3×3 k-points and 510 eV", "doubts": ["Some of these results are doubtful; see the notes after them."], "whole_molecule": {"held_by": "4 bonds between its Mo and the face's Mo and 8 bonds between its Cl and the face's Mo", "shortest_distances_Å": {"its Mo to the face's Mo": 2.58, "its Cl to the face's Mo": 2.41}, "its_most_stretched_bond": "Mo–Cl, by 16%", "bader_charge_of_the_bound_molecule_e": -1.8, "binding_energy_eV": {"r²SCAN+rVV10": -6.78, "rev-vdW-DF2": -6.31, "optB88-vdW": -6.23, "spread": "0.55 eV (8%)"}, "vibrations": "calculated", "desorption": {"log10_prefactor_per_second_at_400_C": 17.4, "log10_rate_constant_per_second": {"r²SCAN+rVV10": [-46.6, -32.3, -23.3], "rev-vdW-DF2": [-42.0, -28.8, -20.4], "optB88-vdW": [-41.3, -28.2, -19.9], "spread": [5.3, 4.1, 3.4]}}}, "fastest_reaction_by_r²SCAN+rVV10_at_400_C": {"equation": "MoCl₅ → MoCl₄* + Cl*", "doubts": ["Some of these results are doubtful; see the notes after them."], "sort": "scission of its Mo–Cl bond", "bader_charge_of_the_gas's_atoms_at_its_end_e": -2.19, "reaction_energy_eV": {"r²SCAN+rVV10": -7.56, "rev-vdW-DF2": -6.98, "optB88-vdW": -6.85, "spread": "0.71 eV (9%)"}, "vibrations": "calculated", "notes_on_the_results": {"doubts": ["No barrier was found on the path to its product, so its rate is an upper limit."]}}, "notes_on_the_results": {"doubts": ["The search for poses also met a reacted state (MoCl₅ → MoCl₃* + Cl* + Cl*) at about -7.7 eV in r²SCAN+rVV10, below the bound molecule and every product on the surface that is given. No path to it is given, so the molecule may be held more firmly than these values and rates suggest."]}}, "GaN": {"cell": "1.05 nm², 132 atoms before the gas, 2×2 k-points and 540 eV", "doubts": ["Some of these results are doubtful; see the notes after them."], "whole_molecule": {"held_by": "1 bond between its Mo and the face's O and 6 hydrogen bonds between its Cl and the face's H", "shortest_distances_Å": {"its Mo to the face's O": 1.83, "its Cl to the face's H": 1.94}, "its_most_stretched_bond": "Mo–Cl, by 10%", "bader_charge_of_the_bound_molecule_e": -0.41, "binding_energy_eV": {"r²SCAN+rVV10": -1.94, "rev-vdW-DF2": -1.69, "optB88-vdW": -1.85, "HSE06-D3(BJ)": -2.2, "spread": "0.51 eV (26%)"}, "vibrations": "calculated", "desorption": {"log10_prefactor_per_second_at_400_C": 19.6, "log10_rate_constant_per_second": {"r²SCAN+rVV10": [1.4, 5.5, 8.1], "rev-vdW-DF2": [3.8, 7.4, 9.6], "optB88-vdW": [2.3, 6.2, 8.6], "HSE06-D3(BJ)": [-1.1, 3.6, 6.5], "spread": [4.9, 3.8, 3.1]}}}, "fastest_reaction_by_r²SCAN+rVV10_at_400_C": {"equation": "O–H* + MoCl₅ → O–MoCl₄* + HCl", "sort": "exchange of its Cl with the face's O–H", "lengths_at_its_top_Å": {"O–H, parting": 1.02, "H–Cl, forming": 1.81, "Mo–O, forming": 1.82}, "reaction_energy_with_the_by_product_in_the_gas_eV": {"r²SCAN+rVV10": -0.84, "rev-vdW-DF2": -0.65, "optB88-vdW": -0.82, "HSE06-D3(BJ)": -1.14, "ωB97M-V": -1.09, "spread": "0.49 eV (58%)"}, "desorption_barrier_of_the_by_product_eV": {"r²SCAN+rVV10": 0.31, "rev-vdW-DF2": 0.26, "optB88-vdW": 0.3, "HSE06-D3(BJ)": 0.3, "ωB97M-V": 0.19, "spread": "0.12 eV (39%)"}, "vibrations": "calculated", "log10_prefactor_per_second_at_400_C": 12.5}, "other_reactions": [{"equation": "MoCl₅ → MoCl₅*, with new covalent bonds", "no_result": "DFT followed it, but its top, its product or its rate was unsound, so its values are left out. As calculated it wasn't clearly faster than those that are given, though it might be."}], "notes_on_the_results": {"doubts": ["3 of the face's protons moved to, or well towards, another atom under the bound molecule. The binding includes that, and no barrier to it was searched for.", "The search for poses also met a reacted state (MoCl₅ → MoCl₄(O)* + Cl*, with what it took from the face in brackets) at about -2.3 eV in r²SCAN+rVV10, below the bound molecule and every product on the surface that is given. No path to it is given, so the molecule may be held more firmly than these values and rates suggest."]}}}, "inhibitor_on_the_clean_surfaces": {"Mo(110)": {"cell": "1.12 nm², 64 atoms before the gas, 3×3 k-points and 510 eV", "whole_molecule": {"held_by": "2 bonds between its S and the face's Mo", "shortest_distances_Å": {"its S to the face's Mo": 2.42}, "bader_charge_of_the_bound_molecule_e": -0.24, "binding_energy_eV": {"r²SCAN+rVV10": -2.05, "rev-vdW-DF2": -1.85, "optB88-vdW": -1.84, "spread": "0.21 eV (10%)"}, "vibrations": "calculated", "desorption": {"log10_prefactor_per_second_at_400_C": 17.8, "log10_rate_constant_per_second": {"r²SCAN+rVV10": [-0.9, 3.3, 5.9], "rev-vdW-DF2": [1.0, 4.8, 7.1], "optB88-vdW": [1.1, 4.9, 7.2], "spread": [2.0, 1.6, 1.3]}}}, "fastest_reaction_by_r²SCAN+rVV10_at_400_C": {"equation": "BuSH → C₄H₉S* + H*", "sort": "a reaction in which its S–H bond parts", "lengths_at_its_top_Å": {"S–H, parting": 1.41}, "bader_charge_of_the_gas's_atoms_at_its_end_e": -1.1, "reaction_energy_eV": {"r²SCAN+rVV10": -3.77, "rev-vdW-DF2": -3.44, "optB88-vdW": -3.4, "spread": "0.37 eV (10%)"}, "vibrations": "calculated and estimated", "log10_prefactor_per_second_at_400_C": 12.4}, "other_reactions": [{"equation": "BuSH → SBu* + H*, by S–H scission", "r²SCAN+rVV10": {"reaction_energy_eV": -3.78}}, {"equation": "BuSH → C₄H₉S* + H*, by C–H scission", "r²SCAN+rVV10": {"reaction_energy_eV": -2.39}}]}, "GaN": {"cell": "1.05 nm², 132 atoms before the gas, 2×2 k-points and 540 eV", "whole_molecule": {"held_by": "1 hydrogen bond between its S and the face's H and 1 hydrogen bond between its H and the face's O", "shortest_distances_Å": {"its S to the face's H": 2.25, "its H to the face's O": 2.01}, "bader_charge_of_the_bound_molecule_e": 0.03, "binding_energy_eV": {"r²SCAN+rVV10": -0.66, "rev-vdW-DF2": -0.58, "optB88-vdW": -0.75, "HSE06-D3(BJ)": -0.67, "ωB97M-V": -0.61, "spread": "0.17 eV (26%)"}, "vibrations": "calculated", "desorption": {"log10_rate_constant_per_second": {"r²SCAN+rVV10": [12.1, "at once", "at once"], "rev-vdW-DF2": [12.8, "at once", "at once"], "optB88-vdW": [11.2, 12.5, "at once"], "HSE06-D3(BJ)": [11.9, 13.1, "at once"], "ωB97M-V": [12.5, "at once", "at once"], "spread": [1.6, null, null]}}}, "fastest_reaction_by_r²SCAN+rVV10_at_400_C": {"equation": "OH* + BuSH → SBu* + H₂O", "sort": "condensation of its S–H with the face's O–H group", "lengths_at_its_top_Å": {"S–H, parting": 1.95, "H–O, forming": 0.99, "Ga–S, forming": 2.92}, "desorption_barrier_of_the_by_product_eV": {"r²SCAN+rVV10": 0.56, "rev-vdW-DF2": 0.5, "optB88-vdW": 0.53, "HSE06-D3(BJ)": 0.51, "ωB97M-V": 0.46, "spread": "0.10 eV (18%)"}, "vibrations": "calculated", "log10_prefactor_per_second_at_400_C": 10.5, "notes_on_the_results": {"doubts": ["A path with a saddle 0.56 eV lower was passed over, for its poorer product or its other stages."]}}}}, "inhibitor_layers": {"Mo(110)": {"form": "a layer of C₄H₉S from BuSH, held by S–Mo bonds (BuSH → C₄H₉S* + ½ H₂)", "molecules_in_the_cell": 9, "molecules_per_nm2": 5.9, "height_Å": 7.8, "bonds_to_the_face": {"S–Mo": {"for_each_molecule": 3.0, "mean_Å": 2.52}}, "share_of_the_face_hidden_from_above": 1.0, "widest_opening_from_above_Å": 0.0, "widest_opening_with_one_missing_Å": 0.5, "energy_of_adding_the_first_eV": {"r²SCAN+rVV10": -3.02, "rev-vdW-DF2": -2.81, "optB88-vdW": -2.8, "spread": "0.22 eV (7%)"}, "loss_by_heat": {"equation": "C₄H₉S* → C₄H₉* + S*", "doubts": ["Some of these results are doubtful; see the notes after them."], "reaction_energy_eV": {"r²SCAN+rVV10": -0.21, "rev-vdW-DF2": -0.24, "optB88-vdW": -0.14, "spread": "0.10 eV (48%)"}, "vibrations": "calculated and estimated", "notes_on_the_results": {"doubts": ["By r²SCAN+rVV10 at 400 °C its product mostly falls back, so its rate of crossing is an upper limit on its decomposing by this path.", "In C₄H₉S* → C₄H₉* + S* nothing was followed to the gas. Its products were reached by no joined path, and may still lie far above their lowest places. So the molecule may decompose nearly as fast as it crosses that top.", "Its reaction energy is that of a lower form of the product, to which no way was calculated.", "The layer is crowded, in that its weakest molecule gains 0.7 eV less than a lone one in r²SCAN+rVV10. Any one molecule's loss can relieve that, so a fast loss may only thin the layer."]}}, "loss_by_H₂": {"equation": "C₄H₉S* + H₂ → BuSH + H*", "doubts": ["Some of these results are doubtful; see the notes after them."], "reaction_energy_with_the_by_product_in_the_gas_eV": {"r²SCAN+rVV10": 1.88, "rev-vdW-DF2": 1.78, "optB88-vdW": 2.0, "spread": "0.22 eV (12%)"}, "vibrations": "calculated", "log10_rate_per_molecule_per_second": {"r²SCAN+rVV10": [-10.2, -4.6, -2.1], "rev-vdW-DF2": [-7.8, -3.8, -1.6], "optB88-vdW": [-9.7, -5.4, -2.9], "spread": [2.4, 1.6, 1.3]}, "notes_on_the_results": {"doubts": ["Its saddle is that of one stage of the reaction, and wasn't joined to the reactants and the product, so a higher one may lie on the way.", "The saddle relaxes back to a split H₂, whose energy is known only in r²SCAN+rVV10. The other methods' rates shift that by their median difference in 35 like losses on this face.", "This is of H₂'s binding. No bound state of the whole molecule was found.", "The layer is crowded, in that its weakest molecule gains 0.7 eV less than a lone one in r²SCAN+rVV10. Any one molecule's loss can relieve that, so a fast loss may only thin the layer."]}}}, "GaN": {"form": "a layer of C₄H₉S from BuSH, held by S–Ga bonds, in place of some of the face's OH (BuSH + OH* → C₄H₉S* + H₂O)", "doubts": ["Some of these results are doubtful; see the notes after them."], "molecules_in_the_cell": 3, "molecules_per_nm2": 2.9, "height_Å": 5.8, "bonds_to_the_face": {"S–Ga": {"for_each_molecule": 1.0, "mean_Å": 2.28}}, "share_of_the_face_hidden_from_above": 0.63, "widest_opening_from_above_Å": 5.4, "widest_opening_with_one_missing_Å": 5.8, "face's_protons_left_in_the_cell": {"O–H": 12}, "energy_of_adding_the_first_eV": {"r²SCAN+rVV10": -0.26, "rev-vdW-DF2": -0.26, "optB88-vdW": -0.32, "HSE06-D3(BJ)": -0.46, "ωB97M-V": -0.26, "spread": "0.20 eV (77%)"}, "notes_on_the_results": {"doubts": ["By r²SCAN+rVV10 this form wouldn't be taken up in 100 s at 100 Pa and then stay for a second, between 100 and 300 °C, so the layer may not form.", "The layer that we call full hides 63% of the face, not counting the face's own groups, and has an opening 5.4 Å wide. Molecules in another form might fill that."]}}}, "precursor_on_a_full_layer": {"Mo(110)": {"note": "These take the layer as given, though r²SCAN+rVV10 doesn't show it to stay at 250 or 400 or 550 °C.", "cell": "1.54 nm², with 214 atoms in the slab and its layer, 2×2 k-points and a cutoff of 510 eV", "doubts": ["Some of these results are doubtful; see the notes after them."], "whole_molecule": {"held_by": "the charge that it has traded with the surface, with no bond or hydrogen bond, going by distances", "shortest_distances_Å": {"its Mo to an inhibitor's H": 2.75}, "height_of_its_Mo_above_the_undisturbed_layer's_highest_heavy_atom_Å": 2.9, "bader_charge_of_the_bound_molecule_e": -0.74, "binding_energy_eV": {"r²SCAN+rVV10": -1.75, "rev-vdW-DF2": -1.33, "optB88-vdW": -1.53, "spread": "0.42 eV (24%)"}, "vibrations": "estimated", "desorption": {"log10_prefactor_per_second_at_400_C": 16.8, "log10_rate_constant_per_second": {"r²SCAN+rVV10": [1.4, 4.8, 7.0], "rev-vdW-DF2": [5.4, 8.0, 9.6], "optB88-vdW": [3.5, 6.5, 8.4], "spread": [4.0, 3.2, 2.6]}}}, "notes_on_the_results": {"doubts": ["The whole precursor binds more strongly once it has entered between the inhibitors, which is listed as a reaction.", "The bound precursor is partly or wholly an ion, with no bond to the face or the layer. Such ions repel, so this binding holds only for about one to a cell, and doesn't show that they would fill the sites. No hybrid checked that transfer of charge, which semilocal functionals tend to overstate."]}}, "GaN": "It wasn't calculated, since this layer isn't shown to stay at any of these temperatures, by any of the methods."}, "precursor_on_a_layer_with_one_molecule_missing": {"Mo(110)": {"note": "These take the layer as given, though r²SCAN+rVV10 doesn't show it to stay at 250 or 400 or 550 °C.", "cell": "1.54 nm², with 200 atoms in the slab and its layer, 2×2 k-points and a cutoff of 510 eV", "doubts": ["Some of these results are doubtful; see the notes after them."], "not_searched": ["The products of scission of its Mo–Cl bond didn't keep their bonds as DFT relaxed them."], "whole_molecule": {"held_by": "the charge that it has traded with the surface, with no bond or hydrogen bond, going by distances", "shortest_distances_Å": {"its Cl to an inhibitor's H": 2.59}, "height_of_its_Mo_above_the_undisturbed_layer's_highest_heavy_atom_Å": 1.5, "bader_charge_of_the_bound_molecule_e": -0.89, "binding_energy_eV": {"r²SCAN+rVV10": -2.23, "rev-vdW-DF2": -1.7, "optB88-vdW": -1.92, "spread": "0.53 eV (24%)"}, "vibrations": "estimated", "desorption": {"log10_prefactor_per_second_at_400_C": 16.8, "log10_rate_constant_per_second": {"r²SCAN+rVV10": [-3.3, 1.2, 4.1], "rev-vdW-DF2": [1.8, 5.2, 7.3], "optB88-vdW": [-0.2, 3.6, 6.0], "spread": [5.1, 4.0, 3.2]}}}, "fastest_reaction_by_r²SCAN+rVV10_at_400_C": {"doubts": ["Some of these results are doubtful; see the notes after them."], "sort": "an attack at the S that anchors the inhibitor, with a ligand going to the face's Mo", "reaction_energy_eV": {"r²SCAN+rVV10": -4.33, "rev-vdW-DF2": -4.27, "optB88-vdW": -4.29, "spread": "0.06 eV (1%)"}, "vibrations": "estimated", "log10_prefactor_per_second_at_400_C": 12.2, "notes_on_the_results": {"doubts": ["A constrained structure stands in for its transition state, so its rate is rough.", "Its top is a structure with the whole precursor held where its way in between the inhibitors was hardest in the learned potential. That top, and so the barrier, are those of getting in between the inhibitors, and not of the change in bonds.", "The surface without what leaves was built afresh from the undisturbed layer, which gave a lower form than the search's own. No path to that form was searched.", "Other bonds changed too, or an inhibitor was pushed up, and the energies include that."]}}, "notes_on_the_results": {"doubts": ["The whole precursor binds more strongly once it has entered between the inhibitors, which is listed as a reaction.", "The bound precursor is partly or wholly an ion, with no bond to the face or the layer. Such ions repel, so this binding holds only for about one to a cell, and doesn't show that they would fill the sites. No hybrid checked that transfer of charge, which semilocal functionals tend to overstate."]}}, "GaN": "It wasn't calculated, since this layer isn't shown to stay at any of these temperatures, by any of the methods."}, "comparison": {"about": "These are calculated steps on ideal slabs, and no forecast of whether or where a film grows, even where the methods agree. A rule that we built on such steps called 22 of 50 published cases of selective deposition rightly (44%), where always saying “no selectivity” gets 25. What follows comes from the same states as the rates above. The precursor's uptake is how often an empty site gains it for at least a second. Where the bound molecule stays that long, every collision is assumed to count, less any that a calculated saddle before that state turns back. Otherwise it's the collisions times the chance of its likeliest reaction that leaves its central atom there. It has a range where a product can fall back or carry that atom off, or where the whole molecule, if it ignored its neighbours, would fill most sites but leaves within a second, as the further step that uses that state up takes a second or no time. Where r²SCAN+rVV10 has a by-product leave within that second, its calculated exit is the further step, and gives no range. By our own criterion the inhibitor stays where a lone molecule takes the layer's form within 100 s at 100 Pa, and then can't return to the gas within a second. A form that loses an H to a metal, or an acidic one to a bare metallic nitride's N or a metal's adsorbed O (whose hop to the metal is assumed), stays instead unless it's over 0.2 eV uphill in free energy, with that H adsorbed or gone as H₂ at 0.1 Pa, and always where we lack the H's energy. The layer is then taken to be complete, unless heat removes one of its molecules, or takes one over the top of a scission on a metal (other than a β hydrogen's), within a second, which may only thin it, and the precursor then has no rate. Nor has it where a form that wouldn't last crosses such a top, or loses one of two fragments other than H, sooner than it returns to the gas. Otherwise, where no form stays the surface is taken to be clean, though a few molecules may still break there, and where only another form does, whose layer wasn't calculated, the precursor has no rate. A layer is full by our own cut-off on what a further molecule gains, and a missing molecule's site is as it was before the inhibitor came. Further bonds, cross-links and reactions of a molecule's leftover ligands are left out, and only a few sorts of loss were searched. A form that has given off a by-product is assumed not to return, though on a hydroxylated oxide it might, by taking a neighbouring OH's proton.", "the_inhibitor's_fate": {"Mo(110)": {"r²SCAN+rVV10": ["thins or decomposes", "thins or decomposes", "thins or decomposes"], "rev-vdW-DF2": ["thins or decomposes", "thins or decomposes", "thins or decomposes"], "optB88-vdW": ["thins or decomposes", "thins or decomposes", "thins or decomposes"]}, "GaN": {"r²SCAN+rVV10": ["reacts too slowly to stay", "reacts too slowly to stay", "reacts too slowly to stay"], "rev-vdW-DF2": ["reacts too slowly to stay", "reacts too slowly to stay", "reacts too slowly to stay"], "optB88-vdW": ["reacts too slowly to stay", "reacts too slowly to stay", "reacts too slowly to stay"], "HSE06-D3(BJ)": ["reacts too slowly to stay", "reacts too slowly to stay", "reacts too slowly to stay"], "ωB97M-V": ["reacts too slowly to stay", "reacts too slowly to stay", "reacts too slowly to stay"]}}, "log10_of_the_precursor's_uptake_on_Mo(110)_over_that_on_GaN": {"without the inhibitor": {"r²SCAN+rVV10": [0.2, 1.5, 2.5], "rev-vdW-DF2": ["0.0 to 2.1", 3.2, 3.9], "optB88-vdW": [0.5, 1.9, 2.8], "spread": [1.9, 1.7, 1.4]}}, "at_400_C": {"without the inhibitor": "By r²SCAN+rVV10, on Mo(110) the precursor binds by 6.8 eV and stays, and is assumed to be taken up at every collision, which is an upper limit, as any barrier on its way in is left out. On GaN the precursor is taken up by reacting (O–H* + MoCl₅ → O–MoCl₄* + HCl), at about 10^3 s⁻¹. On GaN part of that reaction's way has no calculated top, so the rate may be too high. On GaN a reaction whose path wasn't found could be faster. Its calculated uptake is at least tenfold faster on Mo(110) by all 3 methods. It's over 1 s⁻¹ on both by all 3 methods."}}, "run_times": {"about": "Measured hours of all the calculations that this pair draws on, most of which other records share. A card is a GPU.", "programs": ["dft", "dft", "PET-MAD-S 1.6.0", "dft-python", "simple-dftd3 1.7"], "r²SCAN+rVV10": {"core_hours": 2466.57}, "rev-vdW-DF2": {"core_hours": 333.92}, "optB88-vdW": {"core_hours": 294.29}, "HSE06-D3(BJ)": {"core_hours": 246.6}, "ωB97M-V": {"core_hours": 495.92, "card_hours": 0.01}, "searches, and other runs": {"core_hours": 780.87, "card_hours": 0.23}}}